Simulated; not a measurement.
{"formula": "InGaP2", "space_group": "P-4m2", "property": "point defect", "of": {"defect": "Si on Ga's site"}, "method": {"name": "HSE06 supercell at one k-point, with the atoms relaxed from where r²SCAN left them after a search in PBEsol, and corrected for its size, with r²SCAN's changes of energy in a larger supercell of 96 atoms", "program": "VASP 6.6.1, with our DFT code for the band gap and the permittivities, and pydefect 0.10.1 for the correction", "known_error": "Twenty donors' levels were 0.13 eV from measured ones on average, but the eight deeper than 0.1 eV were 0.3 off and the worst 1.2; those tests had no larger supercell and no relaxation in the hybrid."}, "notes": ["Charges from +1 to −1 were calculated, in a supercell of 48 atoms whose images lie 10.6 Å apart. There, at one mean-value k-point, away from Γ, VASP relaxed nine defect structures with PBEsol, and then, with r²SCAN, the best at each charge that the defect held. A relaxation stops, often at its first step in the second functional, once it is predicted to gain under 4 meV more in the first or 8 meV in the second, and that gain is counted. One that runs out of steps may have up to 50 meV left. The size correction (after Kumagai and Oba) uses a static permittivity of 12.2 to 12.3 by axis.", "A DX centre isn't ruled out, since the search has missed that deep state of charge −1 in other such donors. Only the nearest neighbours are listed, so longer bonds may be left out.", "A shallow level's depth isn't the hybrid's own, since the model takes its mass and permittivity from the study in r²SCAN.", "The remaining notes are on the crystal's structure and ground state.", "The gap in r²SCAN is typically 20 to 30% too narrow, by our tests."], "caution": "The crystal's structure or ground state is in some doubt; see the notes after the results.", "structure": {"cell": {"a": 4.002, "c": 5.718}, "sites": [["In", "1a", 0, 0, 0], ["Ga", "1c", 0.5, 0.5, 0.5], ["P", "2g", 0, 0.5, 0.2714]], "relaxed_in": "r²SCAN", "starting_structure": "an ordered model of a disordered alloy, made by putting other elements into a structure from the Materials Project or the Crystallography Open Database and relaxing it with the learned potential PET-OMat"}, "values": {"host_band_gap_eV": 1.76, "stable_charges": [1, 0], "transition_levels": [{"charges": "+1/0", "above_valence_band_eV": 1.75, "below_conduction_band_eV": 0.01, "kind": "shallow donor"}]}, "ground_state": {"method": "r²SCAN", "program": "our DFT code", "energy_above_hull_meV_per_atom": 29, "magnetic_order": "none"}, "notes_on_the_results": {"notes": ["VASP then relaxed the perfect cell and three of the defect's structures in HSE06, on the same lattice. The perfect cell's atoms moved by up to 0.01 Å, which gained 0.00 eV, and the defect's structures were given the same moves beforehand. The valence-band top is the perfect cell's highest level, moved by r²SCAN's step from its k-point to the true top. The gap of 1.76 eV is HSE06's by our DFT code on r²SCAN's structure, plus the 0.01 eV by which relaxing widened it at the cell's k-point.", "With r²SCAN, VASP also relaxed the states that are stable or nearly so in a larger supercell, of 96 atoms whose images lie 14.0 Å apart, and corrected them likewise. That changed their energies by 0.00 eV at +1 and +0.11 eV at 0. HSE06 wasn't run in that cell, and its energies at those charges are given the same changes.", "As the Fermi level rises through the gap, the defect's charge goes from +1 to 0. (+1/0) is shallow: no deeper state of its electron was found, and a hydrogen-like model with a calculated band mass of 0.13 free-electron masses binds it by roughly 0.012 eV. No negative state was found to be stable in the gap (though the crossing (+1/−1) lies only 0.38 eV inside the conduction band).", "Counting from the valence-band top, the study from r²SCAN's energies, in HSE06's gap of 1.75 eV on r²SCAN's structure, has (+1/0) shallow, about 0.012 eV from the conduction-band bottom by a hydrogen-like model.", "At a charge of +1, it has 4 P at 2.30 Å, where Ga had 4 P at 2.39 Å.", "The defect's own relaxation in HSE06 gained 0.00 eV at +1, 0.00 eV at 0 and 0.01 eV at −1.", "The remaining notes are on the crystal's structure and ground state.", "Another structure of this formula, one from Alexandria in space group I-42d, lies 17 meV per atom below the crystal."]}, "run_times": {"this_property": ["Our DFT code, r²SCAN single point (4 atoms, 96 k-points): 8 s on 4 vCPUs (Intel Xeon Platinum 8488C).", "Our DFT code, HSE06 single point with band energies (4 atoms, 245 k-points, bands at 1 k-point): 27 s on 16 vCPUs (AMD EPYC).", "Our DFT code, r²SCAN single point with band energies (4 atoms, 245 k-points, bands at 4 k-points): 6 s on 4 vCPUs (AMD EPYC).", "Our DFT code, r²SCAN DFPT Γ-point phonons, permittivity and Born charges with their ground state (4 atoms, 256 k-points, 864-point k-mesh for the density and further k-points of its own for the field's response): 58 s on 4 vCPUs (Intel Xeon 6975P-C).", "pydefect, finite-size charge corrections, 13 runs: 2 s each on 4 vCPUs (AMD EPYC), summing to 26 s.", "Its runs, timed or not, include those on the perfect crystal, and the semilocal search for the defect's structures."]}}